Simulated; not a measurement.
{"formula": "Hg2ReF6", "space_group": "P-31m", "property": "band gap", "method": {"name": "HSE06, without phonons or spin–orbit coupling", "program": "dft", "known_error": "In our tests HSE06 left no gap in two magnets that are measured to have one of about 1 eV or more."}, "notes": ["The calculation keeps the crystal's symmetry, so it could miss a gap that needs orbitals or charges to order, or atoms to pair.", "Spin–orbit coupling, which is left out, can open a gap in a partly filled 4d or 5d shell.", "An atomic sphere holds only a third to three quarters of a 4d or 5d ion's spin.", "The remaining notes are on the crystal's structure and ground state.", "Without a U, r²SCAN+rVV10 can turn an insulating oxide or halide with moments into a metal.", "The magnetic orders were compared without spin–orbit coupling, which is strong on Re, and can change which is lowest.", "r²SCAN+rVV10 can give a metal moments that are too large, or that the real one lacks, and can choose the wrong order."], "caution": "The crystal's structure or ground state is in some doubt; see the notes after the results.", "values": {"band_gap_eV": 0.0, "sizes_of_the_largest_moments_within_atomic_spheres_μB": {"Re": 0.89}}, "structure": {"cell": {"a": 4.874, "c": 7.149}, "sites": [["Hg", "2c", "1/3", "2/3", 0], ["Re", "1b", 0, 0, 0.5], ["F", "6k", 0.3088, 0, 0.3431]], "relaxed_in": "r²SCAN+rVV10", "starting_structure": "a calculated one from the Alexandria database"}, "ground_state": {"method": "r²SCAN+rVV10", "program": "dft", "energy_above_hull_meV_per_atom": 20, "band_gap_eV": 0.0, "band_gap_with_spin_orbit_eV": 0.0, "magnetic_order": "antiferromagnetic", "kind_of_order_is_decided_in_this_method": false}, "notes_on_the_results": {"notes": ["The remaining notes are on the crystal's structure and ground state.", "The crystal lies 20 meV per atom above another structure of this formula, one from our own calculations in space group C2/m.", "The magnetic order is undecided, since the lowest states are too close to rank with confidence.", "In its magnetic order, a distortion strains the crystal by up to 0.8% and shifts atoms by up to 0.08 Å, which is averaged out in the structure that is given."]}, "run_times": {"this_property": ["HSE06 single point with band energies, 2 runs (18 atoms, 48 k-points, bands at 7 k-points, spin-polarised): 83 s to 1.7 min each on 16 vCPUs.", "PBEsol+U single point, 4 runs (18 atoms, 9 k-points, spin-polarised): 8 to 9 s each on 4 vCPUs, summing to 35 s.", "PBEsol+U search for the lowest filling of the orbitals (18 atoms, 9 k-points, spin-polarised, light settings): 79 s on 4 vCPUs (Intel Xeon).", "Together these used 57 vCPU-minutes."]}}